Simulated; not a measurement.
{"formula": "KAsF6", "space_group": "R-3", "property": "elastic stiffness", "method": {"name": "r²SCAN, from the stresses under strains of about 1% with the atoms relaxed, at 0 K", "program": "dft", "known_error": "In our tests of r²SCAN on semiconductors and insulators without moments, the bulk modulus was typically 6% from the measured one (167 crystals), and the shear modulus 4%, mostly too high (57)."}, "notes": ["The constants are the independent ones, in Voigt's notation, with x along a and y in the plane of a and b.", "The first three moduli are a polycrystal's, as Hill's means of Reuss's and Voigt's bounds, and they give the sound speeds and the Debye temperature. The hydrostatic bulk modulus is a single crystal's, in the limit of zero pressure. The minimum conductivity is Cahill's estimate of what vibrations alone would carry in the same solid fully disordered, at high temperature, and isn't the crystal's.", "An elastically stable crystal can still have unstable vibrations.", "The remaining notes are on the crystal's structure and ground state.", "The gap of a halide in r²SCAN is typically 25 to 35% too narrow, by our tests."], "structure": {"cell": {"a": 7.303, "c": 7.17}, "sites": [["K", "3a", 0, 0, 0], ["As", "3b", 0, 0, 0.5], ["F", "18f", 0.0682, 0.2181, 0.6421]], "relaxed_in": "r²SCAN", "starting_structure": "a measured one from the Crystallography Open Database"}, "values": {"bulk_modulus_GPa": 21.0, "shear_modulus_GPa": 11.4, "young_modulus_GPa": 28.9, "poisson_ratio": 0.27, "elastically_stable": true, "elastic_constants_GPa": {"C11": 39.7, "C12": 13.4, "C13": 9.5, "C33": 44.5, "C44": 8.7, "C14": 3.1, "C15": -0.6}, "density_g_per_cm3": 3.43, "hydrostatic_bulk_modulus_GPa": 21.0, "bulk_modulus_bounds_GPa": [21.0, 21.0], "shear_modulus_bounds_GPa": [10.5, 12.2], "universal_anisotropy_index": 0.79, "bulk_over_shear_modulus": 1.84, "young_moduli_along_x_y_z_GPa": [32.2, 32.2, 41.1], "linear_compressibilities_along_x_y_z_per_TPa": [16.0, 16.0, 15.6], "longitudinal_sound_speed_km_per_s": 3.25, "transverse_sound_speed_km_per_s": 1.82, "mean_sound_speed_km_per_s": 2.03, "debye_temperature_K": 251, "minimum_lattice_thermal_conductivity_W_per_m_K": 0.67}, "ground_state": {"method": "r²SCAN", "program": "dft", "energy_above_hull_meV_per_atom": 0, "magnetic_order": "none"}, "run_times": {"this_property": ["r²SCAN relaxation in a fixed cell for the elastic constants, 4 runs (8 atoms, 160 k-points): from 8 s to 11 s (both of those: 4 steps) on 16 vCPUs (AMD EPYC), summing to 37 s.", "r²SCAN relaxation in a fixed cell for the elastic constants (8 atoms, 160 k-points, 1 step): 7 s on 4 vCPUs (AMD EPYC).", "Together these used 10 vCPU-minutes."]}}